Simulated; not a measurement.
{"formula": "NaSn2(PO4)3", "space_group": "R-3c", "property": "point defect", "of": {"defect": "N on O's site", "site": ["O", "36f", 0.0182, 0.2053, 0.1929]}, "method": {"name": "HSE06 supercell at one k-point, with the atoms held where r²SCAN left them after a search in PBEsol, and corrected for its size", "program": "VASP 6.6.1, with our DFT code for the band gap and the permittivities, and pydefect 0.10.1 for the correction"}, "notes": ["Charges from +1 to −1 were calculated, in a supercell of 108 atoms whose images lie 8.9 Å apart. There, at one mean-value k-point, away from Γ, VASP relaxed eleven defect structures with PBEsol, and then, with r²SCAN, the best at each charge that the defect held. A relaxation stops, often at its first step in the second functional, once it is predicted to gain under 4 meV more in the first or 8 meV in the second, and that gain is counted. One that runs out of steps may have up to 50 meV left. The size correction (after Kumagai and Oba) uses a static permittivity of 6.2 to 6.7 by axis. Of two sites it is on the one that is lowest at a charge of −1, by 0.08 eV in PBEsol. Its other charges were started only there, and on another site its levels may differ.", "VASP then ran HSE06 on three of the defect's structures and on the perfect cell, with the atoms held. Those are the states that were stable in r²SCAN or might become so, and the hybrid hasn't tested any other charge. The valence-band top is the perfect cell's highest level, moved by r²SCAN's step from its k-point to the true top, and the gap of 5.4 eV is HSE06's by our DFT code. These values leave out spin–orbit coupling, which hardly changes the ground state's gap.", "Each charge's spin was chosen at a k-point that splits degenerate levels, and in PBEsol unless another came close there, so a higher one may be the true one. Only the nearest neighbours are listed, so longer bonds may be left out.", "The remaining notes are on the crystal's structure and ground state.", "The gap in r²SCAN is typically 20 to 30% too narrow, by our tests."], "caution": "Some of these results are doubtful; see the notes after them.", "structure": {"cell": {"a": 8.673, "c": 22.231}, "sites": [["Na", "6b", 0, 0, 0], ["Sn", "12c", 0, 0, 0.1452], ["P", "18e", 0.2926, 0, 0.25], ["O", "36f", 0.0182, 0.2053, 0.1929], ["O", "36f", 0.0222, 0.1887, 0.9146]], "relaxed_in": "r²SCAN", "starting_structure": "a calculated one from the Materials Project"}, "values": {"host_band_gap_eV": 5.36, "stable_charges": [1, 0, -1], "transition_levels": [{"charges": "+1/0", "above_valence_band_eV": 1.19, "below_conduction_band_eV": 4.17}, {"charges": "0/-1", "above_valence_band_eV": 2.67, "below_conduction_band_eV": 2.69}]}, "ground_state": {"method": "r²SCAN", "program": "our DFT code", "energy_above_hull_meV_per_atom": 0, "magnetic_order": "none"}, "notes_on_the_results": {"notes": ["As the Fermi level rises through the gap, the defect's charge goes from +1 to 0, then −1. (+1/0) lies 1.19 eV above the valence-band top and 4.17 eV below the conduction-band bottom. (0/−1) lies 2.67 eV above the valence-band top and 2.69 eV below the conduction-band bottom.", "Counting from the valence-band top, the study from r²SCAN's energies, in the same gap, has (+1/0) at 1.14 eV; (0/−1) at 2.71 eV.", "At a charge of −1, it has 1 P at 1.55 Å and 1 Sn at 1.99 Å, where O had 1 P at 1.53 Å and 1 Sn at 2.01 Å, and lies 0.4 Å off the site, and one Na atom has moved 0.8 Å towards the defect's site. At a charge of 0, with one unpaired electron and 81% of the atoms' spin on one N, it has 1 P at 1.62 Å and 1 Sn at 2.08 Å, where O had 1 P at 1.53 Å and 1 Sn at 2.01 Å, and lies 0.3 Å off the site. At a charge of +1, with two unpaired electrons and 79% of the atoms' spin on one N, it has 1 P at 1.67 Å and 1 Sn at 2.19 Å, where O had 1 P at 1.53 Å and 1 Sn at 2.01 Å.", "At a charge of +1, HSE06 leaves a force of 0.8 eV/Å, net of any in the perfect cell, on an atom, so that state might gain up to some tenths of an eV by relaxing.", "HSE06 often makes so wide a gap too narrow, by a few tenths of an eV or, in the widest, by over 2 eV, so levels may lie further from one edge or both than is given, and one just inside the true gap may be missed.", "Another form of this crystal is 1 meV per atom lower, so this one may be unstable to a distortion that this supercell can't hold."], "on_the_method": {"known_error": "Only two deep acceptors' levels were checked, which were 0.06 and 0.13 eV deeper than measured."}}, "run_times": {"this_property": ["Our DFT code, r²SCAN single point (36 atoms, 25 k-points): 17 s on 4 vCPUs (Intel Xeon).", "Our DFT code, HSE06 single point (36 atoms, 16 k-points): 93 s on 16 vCPUs (Intel Xeon).", "Our DFT code, r²SCAN single point with band energies (36 atoms, 50 k-points, bands at 4 k-points): 30 s on 16 vCPUs (Intel Xeon).", "Our DFT code, r²SCAN DFPT Γ-point phonons, permittivity and Born charges with their ground state (36 atoms, 25 k-points, further k-points of its own for the field's response): 47 s on 16 vCPUs (AMD EPYC).", "pydefect, finite-size charge corrections, 12 runs: 2 to 3 s each on 4 vCPUs (AMD EPYC), summing to 32 s.", "Its runs, timed or not, include those on the perfect crystal, and the semilocal search for the defect's structures."]}}